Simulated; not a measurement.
{"formula": "Ca2CuAuAs2", "space_group": "P-6m2", "property": "electric field gradients and quadrupole couplings", "method": {"name": "r²SCAN", "program": "dft", "known_error": "These runs use's own PAW data, which differ from the ground state's."}, "notes": ["The gradients are for atoms at rest. Vzz is the tensor's principal value of largest size. A coupling is the size of eQVzz/h, for the isotope's tabulated quadrupole moment Q (Stone, IAEA, INDC(NDS)-0833, 2021). A site's number counts its element's sites in the structure's order.", "Spin–orbit coupling is left out, which can move the gradients at and beside Au. In our tests it moved some heavy elements' by next to nothing, and Bi's in Bi₂Se₃ by over half."], "caution": "Some of these results are doubtful; see the notes after them.", "values": {"sites": {"Ca": {"Vzz_1e21_V_per_m2": -0.04}, "Cu": {"Vzz_1e21_V_per_m2": 7.55, "asymmetry": 0.0, "isotope": "63Cu", "quadrupole_coupling_size_MHz": 40.2, "highest_NQR_line_MHz": 20.1}, "Au": {"Vzz_1e21_V_per_m2": 50.1, "asymmetry": 0.0, "Vzz_axis": "along c", "isotope": "197Au", "quadrupole_coupling_size_MHz": 663, "highest_NQR_line_MHz": 331}, "As1": {"Vzz_1e21_V_per_m2": -11.7, "asymmetry": 0.0, "isotope": "75As", "quadrupole_coupling_size_MHz": 88.0, "highest_NQR_line_MHz": 44.0}, "As2": {"Vzz_1e21_V_per_m2": -7.55, "asymmetry": 0.0, "isotope": "75As", "quadrupole_coupling_size_MHz": 56.7, "highest_NQR_line_MHz": 28.4}}}, "structure": {"cell": {"a": 4.307, "c": 7.938}, "sites": [["Ca", "2g", 0, 0, 0.247], ["Cu", "1c", "1/3", "2/3", 0], ["Au", "1f", "2/3", "1/3", 0.5], ["As", "1d", "1/3", "2/3", 0.5], ["As", "1e", "2/3", "1/3", 0]], "relaxed_in": "r²SCAN", "starting_structure": "a calculated one from the Open Quantum Materials Database"}, "ground_state": {"method": "r²SCAN", "program": "dft", "energy_above_hull_meV_per_atom": 27, "magnetic_order": "none"}, "notes_on_the_results": {"notes": ["By Löwdin's projections in the DFT code, Au's d orbitals hold 9.64 electrons, and dxy + dx²−y² − (dxz + dyz)/2 − dz² is −0.07, with z along the axis of Vzz. These counts move charge from anions to cations, so they compare only between sites with like neighbours, and to about 0.03 electron. A positive imbalance makes Vzz more positive, but uneven p orbitals, which aren't counted, often outweigh it.", "The gradient at Au is less sure than the known error says. Those of linear gold(I) were 11 to 38% too small, and those of square-planar gold(III) up to 1.9 mm/s off, most of all where the measured one is near zero.", "At Ca, Cu, As1 and As2, a coarser mesh of k-points may change the gradient by up to a quarter, or by 0.04 × 10²¹ V/m² where it is small.", "At Ca the asymmetry comes out as 0.00, and 43Ca's coupling and highest NQR line as 0.037 and 0.008 MHz. Only Vzz is given as a value, and it shows only that the gradient is near zero, since in a metal so small a one may be mostly the k-mesh's noise."]}, "run_times": {"this_property": ["r²SCAN single point with electric field gradients (6 atoms, 3,971 k-points): 91 s on 4 vCPUs (Intel Xeon).", "r²SCAN single point with electric field gradients on a coarser k-mesh as a check (6 atoms, 1,800 k-points): 63 s on 4 vCPUs (Intel Xeon).", "r²SCAN single point (6 atoms, 1,008 k-points): 54 s on 4 vCPUs (Intel Xeon).", "Together these used 14 vCPU-minutes."]}}